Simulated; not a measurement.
{"formula": "CuPdTe3", "space_group": "P2_1/m", "property": "band gap", "method": {"name": "HSE06, without phonons or spin–orbit coupling, but for the values that name the coupling", "program": "dft", "known_error": "In our tests HSE06 closed several narrow gaps, of up to 0.3 eV, and an optical one of 0.75 eV. A zero can also be false where the real crystal has a lower symmetry."}, "notes": ["The calculation keeps the crystal's symmetry, so it could miss a gap that needs orbitals or charges to order, or atoms to pair."], "values": {"band_gap_eV": 0.0, "band_gap_with_spin_orbit_eV": 0.0}, "structure": {"cell": {"a": 5.299, "b": 4.082, "c": 11.903, "beta": 101.81}, "sites": [["Cu", "2e", 0.1538, 0.25, 0.4139], ["Pd", "2e", 0.4466, 0.25, 0.8471], ["Te", "2e", 0.1469, 0.25, 0.6261], ["Te", "2e", 0.312, 0.25, 0.2293], ["Te", "2e", 0.7843, 0.25, 0.0633]], "relaxed_in": "r²SCAN+rVV10", "starting_structure": "a calculated one from the Alexandria database"}, "ground_state": {"method": "r²SCAN+rVV10", "program": "dft", "energy_above_hull_meV_per_atom": 94, "band_gap_eV": 0.0, "band_gap_with_spin_orbit_eV": 0.0, "magnetic_order": "none"}, "notes_on_the_results": {"notes": ["When HSE06 is made self-consistent with spin–orbit coupling, there is still no gap."]}, "run_times": {"this_property": ["HSE06 single point with band energies (10 atoms, 72 k-points, bands at 10 k-points): 2.0 min on 16 vCPUs (AMD EPYC).", "HSE06 single point (10 atoms, 72 k-points): 20 s on 16 vCPUs (AMD EPYC).", "r²SCAN+SOC single point with band energies (10 atoms, 112 k-points, with a search for the band edges over many further k-points): 14 s on 16 vCPUs (AMD EPYC).", "HSE06+SOC single point (10 atoms, 72 k-points): 2.3 min on 32 vCPUs (AMD EPYC).", "r²SCAN single point (10 atoms, 40 k-points): 12 s on 4 vCPUs (Intel Xeon).", "r²SCAN single point (10 atoms, 360 k-points): 21 s on 16 vCPUs (Intel Xeon).", "r²SCAN single point with band energies (10 atoms, 192 k-points, bands at 261 k-points): 78 s on 16 vCPUs (AMD EPYC).", "Together these used 2.4 vCPU-hours."]}}